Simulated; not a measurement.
{"formula": "CaBi2TeO8", "space_group": "Cmmm", "property": "optical response and colour of a metal", "method": {"name": "r²SCAN", "program": "dft", "known_error": "In our tests on 21 metals, its reflectance near 633 nm missed the measured one by 4 percentage points in the median, but by 19 to 28 in copper, TiN and AuAl₂, and in an earlier test by 38 in VN."}, "notes": ["The spectrum is that of independent particles, without local fields or spin–orbit coupling. The free electrons' damping isn't calculated, but taken as 0.1 eV. The transitions between bands are smeared by 0.1 eV, and their lifetimes, which would smooth peaks and dips, are left out.", "A reflectance is a flat surface's at normal incidence, and the colour is that of its mirror reflection in daylight. They and ε are means over polarisations. The film is free-standing and has that mean ε, and the sunlight is AM1.5G. The sphere is far smaller than the wavelength, and a value for a range is a mean over photon energy. The dip is the lowest clear local minimum from 390 to 750 nm, and its place is only rough.", "The lowest plasmon is taken as the first energy at which ε₁ rises through zero with an ε₂ under 2, or under 5 if that zero is sharp. The strongest peak of energy loss can lie far higher."], "caution": "The crystal's structure or ground state is in some doubt; see the notes after the results.", "structure": {"cell": {"a": 6.997, "b": 7.084, "c": 6.887}, "sites": [["Ca", "2a", 0, 0, 0], ["Bi", "4l", 0, 0.5, 0.2507], ["Te", "2d", 0, 0, 0.5], ["O", "4i", 0, 0.3189, 0], ["O", "4j", 0, 0.2787, 0.5], ["O", "8o", 0.1837, 0, 0.2908]], "relaxed_in": "r²SCAN", "starting_structure": "a calculated one from the Alexandria database"}, "values": {"unscreened_plasma_energy_of_free_electrons_eV": 2.01, "least_unscreened_plasma_energy_over_polarisations_eV": 0.88, "polarisation_of_plasmon_and_onset": "along c", "lowest_plasmon_eV": 1.61, "interband_onset_eV": null, "width_of_clear_window_above_plasmon_eV": 0.32, "reflectance_percent": {"450 nm": 21, "550 nm": 15, "633 nm": 14, "650 nm": 13}, "permittivity_at_633_nm": {"ε1": 4.6, "ε2": 1.2}, "dip_in_reflectance": {"wavelength_nm": 730, "reflectance_percent": 10}, "interband_ε2": {"0.5 eV": 8.2, "0.75 eV": 12, "1 eV": 3.7, "1.25 eV": 0.65, "1.5 eV": 0.16, "2 eV": 1.4, "3 eV": 2.8, "5 eV": 3.4}, "colour_CIELAB": {"L*": 47, "a*": 2, "b*": -9, "C*": 9}, "sunlight_absorbed_by_an_opaque_piece_percent": 74, "daylight_through_a_10_nm_film_percent": 79, "width_of_hyperbolic_range_eV": 0.49, "absorption_of_a_small_sphere_in_water_um2_per_um3": {"400 to 700 nm": 9.5, "700 to 1350 nm": 14}, "mean_interband_ε2_from_800_to_2500_nm": 4.8}, "ground_state": {"method": "r²SCAN", "program": "dft", "energy_above_hull_meV_per_atom": 109, "magnetic_order": "none"}, "notes_on_the_results": {"notes": ["The free electrons' plasma energy is 2.01 eV (2.2 along a, 0.9 along b and 2.6 along c). The plasmon is given for light polarised along c, where the crystal conducts best. With the transitions between bands, the lowest plasmon lies at 1.61 eV, where that polarisation's ε₁ rises through zero and ε₂, with the free electrons' part, is 0.36. By axis, the lowest plasmons are: 1.16 eV along a, none under 8 eV (a zero at 0.27 eV is too damped) along b and 1.61 eV along c.", "Up to 8 eV, the mean ε₂ of the transitions between bands has local peaks of 11 at 0.7 eV, 4.4 at 2.8 eV and 3.6 at 5.3 eV. For light polarised along c, the ε₂ of the transitions between bands is already over 1 at 0.3 eV, the lowest energy that is looked at, so no onset is given. But it falls under 1 higher up. Counting only energies below 5 eV, it stays there longest from 2.75 eV, and that stretch ends at 3.61 eV. It stays under 1 from the plasmon up to 1.93 eV, which is a clear window of 0.32 eV.", "At 633 nm, by axis, ε is 5.8 + 1.0i along a, 5.7 + 1.5i along b and 2.4 + 1.2i along c. Depending on the polarisation, it reflects 17% along a, 18% along b and 7% along c, a contrast of 10 points by the unrounded values.", "Between 0.5 and 5 eV, a small sphere of it in water absorbs with its most prominent peak at 1.36 eV, where its cross-section for each volume is 58 μm² per μm³ and ε is −3.4 + 0.84i for the polarisation that absorbs most. The sphere's plasmon needs ε₁ near −3.5 and a small ε₂.", "From 1.09 eV to 1.58 eV the crystal is hyperbolic: ε₁ is negative for one polarisation and positive for another, and in both larger in size than ε₂. The loss matters least at 1.40 eV, where ε is 2.5 + 0.33i along a, 3.8 + 0.16i along b and −2.8 + 0.67i along c. Its lower end is set by the positive ε₁, and just beyond it ε is 1.2 + 1.4i along b. Its upper end is set by the negative ε₁, and just beyond it ε is −0.24 + 0.35i along c.", "The remaining notes are on the crystal's structure and ground state.", "By the formula's charges, its Bi has a partly filled s shell, so in the real crystal those ions may split into two valences and open a gap. In our tests BaBiO₃, SrBiO₃ and BiO₂ were metals with one Bi site, but had gaps in lower forms with two."]}, "run_times": {"this_property": ["r²SCAN single point with independent-particle optics (12 atoms, 392 k-points, 196-point k-mesh for the optics, 111 bands, k·p interpolation between the k-points): 85 s on 4 vCPUs (AMD EPYC)."]}}